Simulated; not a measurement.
{"property": "core-level binding energies and their shifts (XPS)", "surface": "bare Ge(100), with buckled dimers (p(2×2))", "species": "What this step leaves on the surface.", "step": "Dissociative adsorption, on bare Ge(100), with buckled dimers (p(2×2)): Si₂Cl₆ dissociates at its bond to SiCl₃", "equation": "Si₂Cl₆ → SiCl₃* + SiCl₃*", "notation": "A star marks what is bound to the surface. SiCl₃ is trichlorosilyl.", "molecules": ["Si₂Cl₆, hexachlorodisilane (HCDS)"], "structure_from": "r²SCAN+rVV10 in our DFT code relaxed it, after a search with a learned potential. In that functional the step's energy is -2.43 eV, where a negative one is downhill. That doesn't show that the step occurs, and the product may have lower forms.", "series": ["Core levels after a step on several surfaces: Si₂Cl₆ dissociates at its bond to SiCl₃, changing the surface"], "slab": "The slab was cut from the bulk crystal, with 7 atomic layers and an H-capped back. The lowest 2 layers and their H are held. Here its cell has 56 Ge, 16 H, 2 Si and 6 Cl in all, on 1.28 nm², which makes 0.78 of the added species per nm². The p(2×2) buckling stands in for the real face's closely related c(4×2).", "definition": "A binding energy is the energy that takes one electron out of that atom's core shell, with the other electrons relaxed and the nuclei held, as in the main line of an X-ray photoelectron spectrum (XPS). It counts from the clean face's vacuum level, with the substrate's own lines held where they are on the clean face, as spectra are aligned in practice. A measured spectrum counts from the sample's Fermi level, and so lies several eV lower, so it's the distances between the lines here, the substrate's included, that compare with one. A shift is this line less the other, so that a positive one is a higher binding energy. Its initial-state part is the change in the depth of the shell's Kohn–Sham level without a hole, and its final-state part is the rest, which is negative where the hole is better screened. Satellites, multiplets and vibrations are left out.", "method": "Plane-wave PAW DFT in VASP 6.6.1, in r²SCAN, HSE06 and PBEsol, all on that one structure, with a cutoff of 450 eV, real-space projectors, Gaussian smearing of 0.05 eV, a shifted 2×2 mesh, and the Coulomb kernel cut off across the vacuum. The PAW files are Ge_d, H, Si_GW and Cl_GW. Each energy is the difference of two self-consistent total energies, with and without the hole (ΔSCF). The hole is spherical and has no spin, and the rest of the core is frozen. The runs have no spin. The electron leaves the slab. Our own classical correction turns the thin slab, with a hole in every cell, into a thick solid with one hole. It treats the hole as a charge in a layered dielectric (after Komsa and Pasquarello, Phys. Rev. Lett. 110, 095505, 2013), whose permittivity is the slab's own answer to a field in r²SCAN. With a hole the bands' fillings are held, with few or no empty bands, so VASP's warnings of too few bands and of their order are expected. The energy is minimised until a step gains under 3 meV, or for at most 16 steps (twice, if those still gain over 30), in PBEsol from the ground state's orbitals, and then in each other functional from the last one's. That aims at the state which grows out of the ground state, though where the hole pulls an empty level down, electrons can drift into it. Ge's 3d shell is in the valence, so a hole in its 3p shell stands in for one in 3d. HSE06 took one point of that mesh, plus r²SCAN's change from there to the whole mesh. Charges are Bader's, from critic2, and count the hole's own. They're only a rough guide to a shift, since a hole makes its atom's basin swell, and the border between two atoms of one element moves easily. So a species' gain of Bader electrons overstates what the hole draws from the slab, most of all where its atom is bonded to the surface. A bond here is a distance within about 0.4 Å of the sum of two covalent radii. For H that is 0.3 Å, so a line's fragment may be named without an H that bridges to the surface.", "scale": "The calculation gives only differences, so each functional is made to match one measured line of each element, which no shift depends on: Si 2p3/2 at 107.1 eV in SiH4 gas (our estimate from the 107.3 eV that Ozaki et al., 2016 give for Si 2p, which we take for the doublet's centre); Cl 2p3/2 at 207.39 eV in HCl gas (as given by Beach, 1985); Ge 3d5/2 at 36.85 eV in GeH4 gas (our estimate from the unresolved doublet's 36.9 eV in Perry and Jolly, 1973, on a later calibration).", "known_errors": "Our lab check was on bare and ended faces of Si, Ge, diamond and SiC, small organic molecules on Si and Ge, and bare III–V faces. r²SCAN missed 31 measured shifts between two lines of one element in one sample by 0.12 eV on average, or 25% of their mean size (HSE06 by 0.12 eV and PBEsol by 0.14 eV), and by 0.6 at most, and had the right sign in 24 of the 25 of 0.2 eV or more. It missed 6 distances between lines of unlike elements by 0.17 eV on average, or 0.06% (HSE06 by 0.16 eV and PBEsol by 0.24 eV), and by 0.3 at most. In a change of those from one species or surface to another it missed by 0.23 eV, or 25% of the changes' mean size. That met our own marks. It had no case like this one, with such a species on this sort of substrate, so these values' errors may be larger. On the molecules by which we chose the PAW files, r²SCAN's shifts differed on average from those of all-electron PySCF, whose whole core relaxes, by 0.18 eV for Si (7%; 6 molecules; 0.11 eV in the final-state part alone), 0.09 eV for Cl (3%; 7 molecules; 0.03 eV in the final-state part alone) and 0.04 eV for Ge (1%; 5 molecules; 0.10 eV in the final-state part alone). In tests on a few insulators and semiconductors, a line moved by 0.03 eV on average and 0.16 at most with the holes twice as far apart, at the same coverage (21 holes, in PBEsol); by 0.03 eV on average and 0.10 at most with a thicker slab (9 holes, in PBEsol); by 0.01 eV on average and 0.08 at most with a finer k-mesh (15 holes, in PBEsol); by 0.03 eV on average and 0.13 at most with a cutoff of 600 eV and exact projectors (9 holes, in r²SCAN). No shift of a surface species from a free molecule was checked against measurements, and such a one also has the error of the face's vacuum level. The lines are for this coverage, and include the field of the species in the other cells. In three PBEsol tests outside metals, a quarter of the coverage moved a line by 0.14 to 0.37 eV, or 14 to 27% of the species' change to the vacuum level. A line also depends on its structure: bonds 0.02 Å shorter moved one molecule's Hf 4f by 0.22 eV.", "substrate": {"about": "Its own lines are of a hole on one atom near the clean slab's middle, which is only 4 Å under its outermost atoms, moved by their initial-state shifts to the mean of that element's atoms there.", "binding_energy_eV": {"Ge 3d5/2": {"r²SCAN": 33.8, "HSE06": 33.82, "PBEsol": 33.82}}, "standard_deviation_of_those_atoms'_levels_in_r²SCAN_eV": {"Ge": 0.07}, "electronic_permittivity_in_the_slab's_middle_in_r²SCAN": 16.3, "change_of_the_vacuum_level_from_the_clean_face's_in_r²SCAN_eV": 0.33}, "lines": [{"line": "Si 2p3/2", "atom": "Si1", "which_is": "Si in Cl3Si, bonded to 3 Cl, and to Ge of the surface", "atoms_like_it_with_itself": 2, "bond_lengths_ang": {"Cl": [2.04, 2.05, 2.06], "surface Ge": [2.37]}, "height_over_the_clean_face's_outermost_heavy_atom_ang": 1.8, "binding_energy_eV": {"r²SCAN": 106.95, "HSE06": 107.0, "PBEsol": 106.77}, "shifts": [{"from": "free Si2Cl6's Si bonded to 3 Cl and Si", "eV": {"r²SCAN": -2.23, "HSE06": -2.29, "PBEsol": -2.28}, "initial-state_part_in_r²SCAN_eV": -0.38, "final-state_part_in_r²SCAN_eV": -1.85}], "in_r²SCAN": {"bader_charge_without_and_with_the_hole_e": [2.15, 1.53], "species'_gain_of_bader_electrons_with_the_hole": 0.61, "range_of_the_like_atoms'_initial-state_shifts_from_this_one_eV": [0.0, 0.17], "correction_for_the_hole's_images_already_included_eV": 2.61}}, {"line": "Cl 2p3/2", "atom": "Cl2", "which_is": "Cl in Cl3Si, bonded to Si", "atoms_like_it_with_itself": 6, "bond_lengths_ang": {"Si": [2.06]}, "height_over_the_clean_face's_outermost_heavy_atom_ang": 1.7, "binding_energy_eV": {"r²SCAN": 204.32, "HSE06": 204.27, "PBEsol": 204.25}, "shifts": [{"from": "free Si2Cl6's Cl bonded to Si", "eV": {"r²SCAN": -2.14, "HSE06": -2.2, "PBEsol": -2.18}, "initial-state_part_in_r²SCAN_eV": -0.43, "final-state_part_in_r²SCAN_eV": -1.71}], "in_r²SCAN": {"bader_charge_without_and_with_the_hole_e": [-0.76, -0.03], "species'_gain_of_bader_electrons_with_the_hole": 0.29, "range_of_the_like_atoms'_initial-state_shifts_from_this_one_eV": [-0.02, 0.2], "correction_for_the_hole's_images_already_included_eV": 2.64}}, {"line": "Ge 3d5/2", "atom": "Ge3", "which_is": "surface Ge bonded to 3 Ge, and to Si of the species", "atoms_like_it_with_itself": 2, "bond_lengths_ang": {"Ge": [2.47, 2.48, 2.51], "species Si": [2.37]}, "height_over_the_clean_face's_outermost_heavy_atom_ang": -0.5, "binding_energy_eV": {"r²SCAN": 33.86, "HSE06": 33.92, "PBEsol": 33.87}, "shifts": [{"from": "the substrate's own line", "eV": {"r²SCAN": 0.06, "HSE06": 0.09, "PBEsol": 0.05}, "initial-state_part_in_r²SCAN_eV": -0.05, "final-state_part_in_r²SCAN_eV": 0.11}], "in_r²SCAN": {"bader_charge_without_and_with_the_hole_e": [-0.06, -0.53], "range_of_the_like_atoms'_initial-state_shifts_from_this_one_eV": [0.0, 0.19], "correction_for_the_hole's_images_already_included_eV": 2.37}}], "agreement_of_the_functionals": {"shifts_whose_sign_they_agree_on": 2, "shifts_whose_sign_they_disagree_on": 0, "other_shifts_within_0.1_eV_of_zero_in_one_or_more": 1, "their_mean_span": "0.05 eV, or 4% of the shifts' mean size"}, "clean_face's_top_atoms'_binding_energies_in_r²SCAN_eV": ["Ge bonded to 3 Ge, 0.0 Å deep: 33.29", "Ge bonded to 4 Ge, 1.6 Å deep: 33.65", "Ge bonded to 3 Ge, 0.8 Å deep: 33.86"], "structure": {"about": "In Å, with z along the outward normal. The atoms with lines are numbered, and the rest of the species and the slab's nearest atoms follow.", "cell_ang": [[11.313, 0.0, 0.0], [0.0, 11.313, 0.0], [0.0, 0.0, 23.0]], "atoms": ["Si1 0.00 0.00 0.00", "Cl2 0.55 -1.98 -0.09", "Ge3 -0.34 0.77 -2.22", "Si -2.89 3.45 -0.16", "Cl 1.47 1.00 1.01", "Cl -1.72 0.07 1.11", "Cl -4.43 2.37 0.65", "Cl -1.40 3.70 1.21", "Cl -3.65 5.33 -0.54", "Ge -2.10 2.55 -2.21", "Ge -1.43 -1.11 -3.39", "Ge 1.57 1.87 -3.35", "Ge -6.17 6.63 -2.62", "Ge -7.83 8.31 -1.74"]}, "run_times": ["the ground state of a slab in VASP, in PBEsol and then r²SCAN, with its answer to a field (80 atoms): 1,539 s on 16 vCPUs (AMD EPYC).", "the ground state of a slab in VASP, in PBEsol and then r²SCAN and then HSE06 (80 atoms): 2,541 s on 16 vCPUs (AMD EPYC).", "a core hole of a slab in VASP, in PBEsol and then r²SCAN, 3 runs (80 atoms): 528 to 794 s each on 16 vCPUs (AMD EPYC, Intel Xeon).", "a core hole of a slab in VASP, in PBEsol and then r²SCAN and then HSE06, 3 runs (80 atoms): 1,308 to 2,295 s each on 16 vCPUs (AMD EPYC)."]}